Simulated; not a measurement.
{"formula": "FePd", "space_group": "P4/nmm", "property": "band gap", "method": {"name": "HSE06, without phonons or spin–orbit coupling", "program": "dft", "known_error": "In our tests HSE06 closed several narrow gaps, of up to 0.3 eV, and an optical one of 0.75 eV. A zero can also be false where the real crystal has a lower symmetry."}, "notes": ["The remaining notes are on the crystal's structure and ground state.", "r²SCAN puts the magnetic metals Cr, Fe and Co too low in energy beside many of their compounds, so one that has been made can seem unstable, most of all where that element is among its competing phases.", "r²SCAN can give a metal moments that are too large, or that the real one lacks, and can choose the wrong order."], "caution": "The crystal's structure or ground state is in some doubt; see the notes after the results.", "structure": {"origin_choice": 2, "cell": {"a": 2.861, "c": 6.707}, "sites": [["Fe", "2c", 0.25, 0.25, 0.1132], ["Pd", "2c", 0.25, 0.25, 0.6493]], "relaxed_in": "r²SCAN", "starting_structure": "a calculated one from the Alexandria database"}, "values": {"band_gap_eV": 0.0}, "ground_state": {"method": "r²SCAN", "program": "dft", "energy_above_hull_meV_per_atom": 8, "band_gap_eV": 0.0, "magnetic_order": "ferromagnetic"}, "notes_on_the_results": {"notes": ["Neither spin has a gap at the Fermi level in HSE06.", "The remaining notes are on the crystal's structure and ground state.", "The crystal's relaxation moved far from the starting structure.", "The crystal's relaxation began in space group Pmmn with 4 atoms in the primitive cell, and ended within 0.03 Å of the higher symmetry of space group P4/nmm."]}, "run_times": {"this_property": ["HSE06 single point with band energies (4 atoms, 288 k-points, bands at 8 k-points, spin-polarised): 17 s on 16 vCPUs (AMD EPYC).", "HSE06 single point (4 atoms, 288 k-points, spin-polarised): 20 s on 16 vCPUs (AMD EPYC).", "Together these used 9.9 vCPU-minutes."]}}